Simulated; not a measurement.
{"formula": "CeAuCd", "space_group": "P-62m", "property": "Mössbauer parameters", "of": {"nucleus": "197Au"}, "method": {"name": "r²SCAN", "program": "dft", "known_error": "Those of linear gold(I) were 11 to 38% too small, and those of square-planar gold(III) up to 1.9 mm/s off, most of all where the measured one is near zero. These runs use the DFT code's usual PAW data, as the ground state did."}, "notes": ["The hyperfine field rests on the calculated magnetic order, leaves out its orbital and dipolar parts, which can be as large, and isn't given as a value. It has hardly been tested at this nucleus, and may be several times off.", "Spin–orbit coupling is left out, which can move the gradients at and beside Ce and Au. In our tests it moved some heavy elements' by next to nothing, and Bi's in Bi₂Se₃ by over half.", "The gradients are those of the magnetic state, whose order, uneven filling of the orbitals or slight distortion can give a site a gradient or an asymmetry that the structure's symmetry forbids.", "The line was fitted to shifts from −1.47 to +2.45 mm/s, so one outside that range may be further off.", "The remaining notes are on the crystal's structure and ground state.", "r²SCAN leaves the 4f electron of trivalent Ce at the Fermi level, which can make an insulator a metal. A partly filled 4f shell has several states in r²SCAN, and a calculation can end in one that is up to 0.1 eV per atom above the lowest.", "r²SCAN can give a metal moments that are too large, or that the real one lacks, and can choose the wrong order."], "caution": "Some of these results are doubtful; see the notes after them.", "structure": {"cell": {"a": 7.917, "c": 4.074}, "sites": [["Ce", "3f", 0.4085, 0, 0], ["Au", "1a", 0, 0, 0], ["Au", "2d", "1/3", "2/3", 0.5], ["Cd", "3g", 0.7467, 0, 0.5]], "relaxed_in": "r²SCAN", "starting_structure": "a measured one from the Crystallography Open Database"}, "values": {"sites": {"Au1": {"isomer_shift_mm_per_s": null, "quadrupole_splitting_mm_per_s": 0.44, "Vzz_1e21_V_per_m2": 4.12, "asymmetry": 0, "Vzz_axis": "along c", "contact_hyperfine_field_T": null}, "Au2": {"isomer_shift_mm_per_s": null, "quadrupole_splitting_mm_per_s": 3.35, "Vzz_1e21_V_per_m2": 31.6, "asymmetry": 0, "Vzz_axis": "along c", "contact_hyperfine_field_T": null}}}, "ground_state": {"method": "r²SCAN", "program": "dft", "energy_above_hull_meV_per_atom": 0, "magnetic_order": "ferromagnetic", "kind_of_order_is_decided_in_this_method": false}, "notes_on_the_results": {"notes": ["The parameters are for atoms at rest. Velocities are for the γ ray of 77.3 keV. The splitting has the sign of eQVzz, for the ground level's tabulated quadrupole moment Q of +547 mb (Stone, IAEA, INDC(NDS)-0833, 2021). A site's number counts its element's sites in the structure's order.", "At Au1 the isomer shift comes out as +4.77 mm/s.", "At Au1, a coarser mesh of k-points changes the quadrupole splitting by 0.04 mm/s.", "At Au1 the calculation gives a contact hyperfine field of −6.8 T, counted as positive along the crystal's net spin moment.", "At Au2 the isomer shift comes out as +6.65 mm/s.", "At Au2 the calculation gives a contact hyperfine field of −20.6 T, counted as positive along the crystal's net spin moment.", "By Löwdin's projections in the DFT code, Au1's d orbitals hold 9.71 electrons, and dxy + dx²−y² − (dxz + dyz)/2 − dz² is −0.03, with z along the axis of Vzz; Au2's d orbitals hold 9.59 electrons, and dxy + dx²−y² − (dxz + dyz)/2 − dz² is +0.02, with z along the axis of Vzz. These counts move charge from anions to cations, so they compare only between sites with like neighbours, and to about 0.03 electron. A positive imbalance makes Vzz more positive, but uneven p orbitals, which aren't counted, often outweigh it.", "The isomer shift is against a source in Pt, from the density at the nucleus by a straight line that is fitted to the measured shifts of 12 sites. It misses those by nearly a fifth of their range, so the shift isn't given as a value.", "The remaining notes are on the crystal's structure and ground state.", "One compound that might be among its lowest competing phases, Ce₆Au₁₁Cd₇ (from our own calculations, space group Cm, with 24 atoms in its primitive cell), went uncalculated, so the energy above the hull may be too low.", "Learned potentials relaxed some other structures of this formula and put them higher, and DFT didn't calculate them, so one may still be lower.", "The magnetic order is undecided, since the lowest states are too close to rank with confidence."]}, "run_times": {"this_property": ["r²SCAN single point with electric field gradients, 2 runs (9 atoms, 2,420 k-points, spin-polarised): 2.7 to 14 min each on 16 vCPUs (Intel Xeon).", "r²SCAN single point with electric field gradients, with its SCF unconverged (9 atoms, 2,420 k-points, spin-polarised): 14 min on 16 vCPUs (Intel Xeon).", "r²SCAN single point with electric field gradients on a coarser k-mesh as a check, 2 runs (9 atoms, 1,024 k-points, spin-polarised): 7.9 to 16 min each on 4 vCPUs (Intel Xeon).", "r²SCAN single point with electric field gradients on a coarser k-mesh as a check, with its SCF unconverged (9 atoms, 1,024 k-points, spin-polarised): 15 min on 4 vCPUs (Intel Xeon).", "r²SCAN single point (9 atoms, 576 k-points, spin-polarised): 2.2 min on 16 vCPUs (AMD EPYC).", "Together these used 11 vCPU-hours."]}}